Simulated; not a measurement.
{"formula": "ZrCoRuAl", "space_group": "F-43m", "property": "Bader charges", "method": {"name": "r²SCAN, with Bader's analysis of the density", "program": "our DFT code", "known_error": "In our tests on over 100 crystals, our DFT code's and VASP's mean charges of an element differed by 0.01 e in the median, and by about 0.3 e at most, in perchlorates, where our DFT code's match a calculation with all the electrons."}, "notes": ["A Bader charge is not an oxidation state: in a salt it's usually smaller, and in an alloy it also counts how the atoms share the space.", "Our own script averages the atoms' charges, and gives any maximum of the density on a bond between two like atoms of a non-metal or metalloid to those atoms.", "The remaining notes are on the crystal's structure and ground state.", "r²SCAN puts the magnetic metals Cr, Fe and Co too low in energy beside many of their compounds, so one that has been made can seem unstable, most of all where that element is among its competing phases.", "r²SCAN can choose the wrong magnetic order, or give one to a crystal that really has none."], "caution": "The crystal's structure or ground state is in some doubt; see the notes after the results.", "values": {"mean_charges_e": {"Zr": 1.55, "Co": -1.02, "Ru": -2.05, "Al": 1.52}, "mean_basin_volumes_Å3": {"Zr": 12.2, "Co": 15.9, "Ru": 22.4, "Al": 7.7}}, "structure": {"cell": {"a": 6.148}, "sites": [["Zr", "4a", 0, 0, 0], ["Co", "4c", 0.25, 0.25, 0.25], ["Ru", "4d", 0.75, 0.75, 0.75], ["Al", "4b", 0.5, 0.5, 0.5]], "relaxed_in": "r²SCAN", "starting_structure": "a calculated one from the Open Quantum Materials Database"}, "ground_state": {"method": "r²SCAN", "program": "our DFT code", "energy_above_hull_meV_per_atom": 22, "magnetic_order": "antiferromagnetic", "kind_of_order_is_decided_in_this_method": false}, "notes_on_the_results": {"notes": ["The remaining notes are on the crystal's structure and ground state.", "The magnetic order is undecided, since the lowest states are too close to rank with confidence. Only some starts reach its moments, and DFT often gives such a metal moments that the real one lacks, so this one's may not be real.", "Calculated moments can open a gap as narrow as this crystal's in one that is really a metal, as r²SCAN's do in TaSe₂, though a real gap may also be wider."]}, "run_times": {"this_property": ["Our DFT code, r²SCAN single point with Bader charges (8 atoms, 2,048 k-points, spin-polarised): 63 s on 16 vCPUs (AMD EPYC)."]}}